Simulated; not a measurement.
{"formula": "BaAlGeH", "space_group": "P3m1", "property": "Raman spectrum", "method": {"name": "harmonic modes at Γ, from force constants, Born charges and Raman tensors by perturbation theory in r²SCAN, with Placzek's formula for a powder's areas at 532 nm and 300 K, off resonance", "program": "The DFT code, with our own scripts for the modes, their symmetries and their areas", "known_error": "In our tests on 40 insulators, half of 110 measured Raman lines were met within 1.4%, and nine in ten within 7%; the line of largest area was the one that is measured strongest in 8 of 10 crystals (whose spectra we took from memory), and no efficiency was set against a measured one."}, "notes": ["Strongest means of largest area. Widths aren't calculated, and a narrow line may stand taller.", "Only a few kinds of bond are examined in naming a mode's motion, so it may also stretch others."], "caution": "Some of these results are doubtful; see the notes after them.", "values": {"lines_allowed_by_symmetry": 6, "strongest_line_cm-1": 227, "strongest_line_percent_of_area": 38, "strongest_line_efficiency_1e-9_per_cm_per_sr": 5600, "total_efficiency_1e-9_per_cm_per_sr": 15000, "lines": [{"frequency_cm-1": 108, "symmetry": "A1", "area_percent_of_strongest": 36, "kinetic_energy_and_motion": "Ge 64%, Ba 36%"}, {"frequency_cm-1": 113, "symmetry": "E", "area_percent_of_strongest": 97, "kinetic_energy_and_motion": "Ge 46%, Ba 42%"}, {"frequency_cm-1": 227, "symmetry": "A1", "area_percent_of_strongest": 100, "kinetic_energy_and_motion": "Al 86%; shifts AlH groups"}, {"frequency_cm-1": 322, "symmetry": "E", "area_percent_of_strongest": 11, "kinetic_energy_and_motion": "Al 77%, Ge 23%; shifts AlH groups"}, {"frequency_cm-1": 852, "symmetry": "E", "area_percent_of_strongest": 9, "kinetic_energy_and_motion": "H 100%; turns AlH groups"}, {"frequency_cm-1": 1322, "symmetry": "A1", "area_percent_of_strongest": 8, "kinetic_energy_and_motion": "H 97%; stretches Al–H"}], "optical_modes_by_where_symmetry_allows_them": {"Raman and infrared": "3A1 + 3E"}, "mean_electronic_permittivity": 12.33}, "structure": {"cell": {"a": 4.345, "c": 5.264}, "sites": [["Ba", "1a", 0, 0, 0], ["Al", "1b", "1/3", "2/3", 0.4603], ["Ge", "1c", "2/3", "1/3", 0.5478], ["H", "1b", "1/3", "2/3", 0.1334]], "relaxed_in": "r²SCAN", "starting_structure": "a measured one, of the deuterated compound, from the Crystallography Open Database"}, "ground_state": {"method": "r²SCAN", "program": "dft", "energy_above_hull_meV_per_atom": 0, "magnetic_order": "none"}, "notes_on_the_results": {"notes": ["The line at 113 cm⁻¹ is 97% as strong as the strongest, so a small error could make them change places.", "In the vibration at 227 cm⁻¹, with the largest move of an atom taken as 0.1 Å, the first-order changes of length include +0.02 Å for Al–H (1.72 Å long), −0.02 Å for Al–Ge (2.55 Å long) and +0.03 Å for Ba–H (2.61 Å long).", "With a least direct gap of only 1.42 eV in r²SCAN, the Raman strengths are rough, and in our test a gap of 1.2 eV gave ZnO the wrong strongest line. They grow fast as a gap narrows, so any error in the gap shows in them, and a laser of 2.33 eV that is near the real gap, or above it, gives other strengths, by resonance.", "Polar modes are given at their transverse frequencies, with only the Raman area that is scattered within about 15 cm⁻¹ of those. Their longitudinal and oblique waves scatter at other frequencies, up to 1380 cm⁻¹, and are left out of the lines, the total and the shares.", "A separate calculation of its harmonic spectrum, by frozen waves, found no imaginary mode at its own wavevectors.", "The remaining notes are on the crystal's structure and ground state.", "At its size, the gap in r²SCAN is typically 20 to 40% too narrow, by our tests, and can be under half the real one."]}, "run_times": {"this_property": ["r²SCAN DFPT Γ-point phonons, permittivity and Born charges with their ground state (4 atoms, 288 k-points, 972-point k-mesh for the density and further k-points of its own for the field's response): 36 s on 16 vCPUs (Intel Xeon).", "r²SCAN DFPT Raman tensors and χ⁽²⁾ with their ground state (4 atoms, 180 k-points, 1,440-point k-mesh for the density and further k-points of its own for the field's response): 3.6 min on 16 vCPUs (AMD EPYC).", "Together these used 67 vCPU-minutes."]}}